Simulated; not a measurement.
{"formula": "CrN6H18I7", "space_group": "C2/m", "property": "magnetic ordering temperature, exchange couplings and magnons", "method": {"name": "r²SCAN+U+rVV10 (U = 1 eV on Cr) fit to collinear orders' energies, with a classical Monte Carlo", "program": "The DFT code and UppASD 6.0.2", "known_error": "On oxides and fluorides with a U it was mostly too low, and came within a quarter of the measured ordering temperature for 7 of 9 in our first test but only 1 of 11 in a second, where it gave 0.1 to 2 times the measured one, and it was far too high for a ferromagnetic iodide."}, "notes": ["These values belong to the calculated collinear order, which may well not be the real one, and another order would have others.", "The couplings are from the energies of collinear orders, with the relaxed crystal held. 8 runs were made, in cells of up to 64 atoms. The k-meshes have 12 to 15 points.", "The values leave out spin–orbit coupling.", "The remaining notes are on the crystal's structure and ground state.", "In our tests on oxides, the gap in r²SCAN with a U missed measured ones by 0.5 eV on average, and was about as often too wide as too narrow.", "With spin–orbit coupling a gap in r²SCAN+U+rVV10 is usually too narrow, so it needn't be nearer the real one than the gap without.", "r²SCAN+U+rVV10 can choose the wrong magnetic order, or give one to a crystal that really has none."], "caution": "The crystal's structure or ground state is in some doubt; see the notes after the results.", "values": {"curie_temperature_K": null}, "structure": {"cell": {"a": 15.929, "b": 7.78, "c": 9.446, "beta": 121.93}, "sites": [["Cr", "2a", 0, 0, 0], ["N", "4i", 0.1422, 0, 0.0443], ["N", "8j", 0.0437, 0.1923, 0.1803], ["H", "4i", 0.1948, 0, 0.1699], ["H", "8j", 0.014, 0.2682, 0.839], ["H", "8j", 0.0929, 0.2761, 0.1783], ["H", "8j", 0.0774, 0.1511, 0.301], ["H", "8j", 0.1585, 0.1044, -0.0024], ["I", "2d", 0, 0.5, 0.5], ["I", "4i", 0.1021, 0, 0.6262], ["I", "4i", 0.3116, 0, 0.4864], ["I", "4i", 0.3339, 0, 0.9575]], "relaxed_in": "r²SCAN+U+rVV10 (U = 1 eV on Cr)", "starting_structure": "a calculated one from the Materials Project"}, "ground_state": {"method": "r²SCAN+U+rVV10", "program": "dft", "energy_above_hull_meV_per_atom": 18, "magnetic_order": "ferromagnetic", "kind_of_order_is_decided_in_this_method": false}, "notes_on_the_results": {"notes": ["They are fitted to E = −Σ J e·e over pairs of unit vectors, so a positive J favours parallel spins. There are 3 couplings, out to 9.4 Å, which take in those of longer bonds. The fit misses the energies by 0.00 meV per spin, where those energies span 0.04 meV per spin. The spins are Cr 3.0 μB, by the orders' net moments.", "No coupling reaches 0.01 meV, so its spins are as good as free, and there are no values.", "The remaining notes are on the crystal's structure and ground state.", "The magnetic order is undecided, since the lowest states are too close to rank with confidence. The spins lie 7.8 Å or more apart and hardly couple, so they would be paramagnetic at all but the lowest temperatures."]}, "run_times": {"this_property": ["r²SCAN+U+rVV10 single point, 8 runs (64 atoms, spin-polarised): from 8 s to 17 s (both of those: 15 k-points) on 16 vCPUs, summing to 1.7 min."]}}